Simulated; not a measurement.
{"formula": "WPd6Ga", "space_group": "P4/mmm", "property": "optical response and colour of a metal", "method": {"name": "r²SCAN", "program": "dft", "known_error": "In our tests on 21 metals, its reflectance near 633 nm missed the measured one by 4 percentage points in the median, but by 19 to 28 in copper, TiN and AuAl₂, and in an earlier test by 38 in VN."}, "notes": ["The spectrum is that of independent particles, without local fields or spin–orbit coupling. The free electrons' damping isn't calculated, but taken as 0.1 eV. The transitions between bands are smeared by 0.1 eV, and their lifetimes, which would smooth peaks and dips, are left out.", "A reflectance is a flat surface's at normal incidence, and the colour is that of its mirror reflection in daylight. They and ε are means over polarisations. The film is free-standing and has that mean ε, and the sunlight is AM1.5G. The sphere is far smaller than the wavelength, and a value for a range is a mean over photon energy. The dip is the lowest clear local minimum from 390 to 750 nm, and its place is only rough.", "These are the figures of the magnetic order that is given, and can change much with that order. The plasma energy and colour can be far off if the moments are false.", "The lowest plasmon is taken as the first energy at which ε₁ rises through zero with an ε₂ under 2, or under 5 if that zero is sharp. The strongest peak of energy loss can lie far higher. Over 8 eV ε₁ often grazes zero, so the plasmon can be many eV wide, and another zero could have counted. Its energy hasn't been tested against measurement."], "caution": "The crystal's structure or ground state is in some doubt; see the notes after the results.", "structure": {"cell": {"a": 3.886, "c": 7.825}, "sites": [["W", "1a", 0, 0, 0], ["Pd", "1c", 0.5, 0.5, 0], ["Pd", "1d", 0.5, 0.5, 0.5], ["Pd", "4i", 0, 0.5, 0.2444], ["Ga", "1b", 0, 0, 0.5]], "relaxed_in": "r²SCAN", "starting_structure": "a calculated one from the Alexandria database"}, "values": {"unscreened_plasma_energy_of_free_electrons_eV": 3.2, "least_unscreened_plasma_energy_over_polarisations_eV": 2.6, "polarisation_of_plasmon_and_onset": "across c", "lowest_plasmon_eV": 21.48, "interband_onset_eV": null, "reflectance_percent": {"450 nm": 64, "550 nm": 67, "633 nm": 60, "650 nm": 60}, "permittivity_at_633_nm": {"ε1": 8.6, "ε2": 36}, "dip_in_reflectance": {"wavelength_nm": 650, "reflectance_percent": 60}, "interband_ε2": {"0.5 eV": 34, "0.75 eV": 33, "1 eV": 48, "1.25 eV": 50, "1.5 eV": 39, "2 eV": 37, "3 eV": 18, "5 eV": 6.8}, "colour_CIELAB": {"L*": 85, "a*": -5, "b*": 1, "C*": 5}, "sunlight_absorbed_by_an_opaque_piece_percent": 37, "daylight_through_a_10_nm_film_percent": 10, "width_of_hyperbolic_range_eV": 0.0, "absorption_of_a_small_sphere_in_water_um2_per_um3": {"400 to 700 nm": 9.3, "700 to 1350 nm": 2.8}, "mean_interband_ε2_from_800_to_2500_nm": 41}, "ground_state": {"method": "r²SCAN", "program": "dft", "energy_above_hull_meV_per_atom": 69, "magnetic_order": "ferromagnetic", "kind_of_order_is_decided_in_this_method": false}, "notes_on_the_results": {"notes": ["The free electrons' plasma energy is 3.20 eV (3.5 across c and 2.6 along c). The plasmon is given for light polarised across c, where the crystal conducts best. That polarisation's ε₁ first rises through zero at 0.54 eV, but with an ε₂ of 41 that is too damped to count as a plasmon. The lowest zero that is sharp, or has little loss, is the plasmon at 21.48 eV.", "Up to 8 eV, the mean ε₂ of the transitions between bands has a local peak of 57 at 1.1 eV. For light polarised across c, the ε₂ of the transitions between bands is already over 1 at 0.3 eV, the lowest energy that is looked at, so no onset is given. A clear window, in which it stays under 1 just above the plasmon, is looked for only where the plasmon lies under 5 eV.", "At 633 nm, depending on the polarisation, it reflects 59% across c and 61% along c, a contrast of 2 points.", "The absorption of a small sphere of it in water has no strong, clear peak between 0.5 and 5 eV, but rises to 79 μm² per μm³ by 5 eV. The sphere's plasmon needs ε₁ near −3.5 and a small ε₂.", "From 1.24 eV to 1.47 eV, ε₁ is negative for one polarisation and positive for another, and that is the widest of several such stretches. But to count as hyperbolic it has to be larger in size than ε₂ in both, and no such range is 0.05 eV wide. Within that stretch it comes nearest at 1.32 eV, where ε is −4.3 + 50i across c and 30 + 32i along c.", "The remaining notes are on the crystal's structure and ground state.", "The magnetic order is undecided, since the lowest states are too close to rank with confidence. DFT often gives a metal weak moments that the real one lacks, so this one's may not be real.", "The moments vanish in a run with spin–orbit coupling, so the magnetic order that is given may exist only without it."]}, "run_times": {"this_property": ["r²SCAN single point with independent-particle optics (8 atoms, 784 k-points, 196-point k-mesh for the optics, 141 bands, k·p interpolation between the k-points, spin-polarised): 2.3 min on 4 vCPUs (AMD EPYC)."]}}